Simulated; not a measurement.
{"formula": "Na2In3Ge", "space_group": "Cm", "property": "optical response and colour of a metal", "method": {"name": "r²SCAN", "program": "dft", "known_error": "In our tests on 21 metals, its reflectance near 633 nm missed the measured one by 4 percentage points in the median, but by 19 to 28 in copper, TiN and AuAl₂, and in an earlier test by 38 in VN."}, "notes": ["The spectrum is that of independent particles, without local fields or spin–orbit coupling. The free electrons' damping isn't calculated, but taken as 0.1 eV. The transitions between bands are smeared by 0.1 eV, and their lifetimes, which would smooth peaks and dips, are left out.", "A reflectance is a flat surface's at normal incidence, and the colour is that of its mirror reflection in daylight. They and ε are means over polarisations. The film is free-standing and has that mean ε, and the sunlight is AM1.5G. The sphere is far smaller than the wavelength, and a value for a range is a mean over photon energy.", "The lowest plasmon is taken as the first energy at which ε₁ rises through zero with an ε₂ under 2, or under 5 if that zero is sharp. The strongest peak of energy loss can lie far higher. Over 8 eV ε₁ often grazes zero, so the plasmon can be many eV wide, and another zero could have counted. Its energy hasn't been tested against measurement."], "values": {"unscreened_plasma_energy_of_free_electrons_eV": 3.72, "least_unscreened_plasma_energy_over_polarisations_eV": 3.15, "polarisation_of_plasmon_and_onset": "in the direction in which the crystal conducts best", "lowest_plasmon_eV": 11.36, "interband_onset_eV": null, "reflectance_percent": {"450 nm": 60, "550 nm": 55, "633 nm": 51, "650 nm": 51}, "permittivity_at_633_nm": {"ε1": 10, "ε2": 23}, "interband_ε2": {"0.5 eV": 18, "0.75 eV": 13, "1 eV": 17, "1.25 eV": 19, "1.5 eV": 18, "2 eV": 24, "3 eV": 17, "5 eV": 4.0}, "colour_CIELAB": {"L*": 79, "a*": -2, "b*": -5, "C*": 5}, "sunlight_absorbed_by_an_opaque_piece_percent": 47, "daylight_through_a_10_nm_film_percent": 17, "width_of_hyperbolic_range_eV": 0.0, "absorption_of_a_small_sphere_in_water_um2_per_um3": {"400 to 700 nm": 11, "700 to 1350 nm": 5.1}, "mean_interband_ε2_from_800_to_2500_nm": 17}, "structure": {"cell": {"a": 11.125, "b": 4.601, "c": 7.944, "beta": 130.24}, "sites": [["Na", "2a", 0, 0, 0], ["Na", "2a", 0.1516, 0, 0.6637], ["In", "2a", 0.4074, 0, 0.2414], ["In", "2a", 0.4328, 0, 0.6351], ["In", "2a", 0.7318, 0, 0.3967], ["Ge", "2a", 0.7244, 0, 0.0327]], "relaxed_in": "r²SCAN", "starting_structure": "a calculated one from the Alexandria database"}, "ground_state": {"method": "r²SCAN", "program": "dft", "energy_above_hull_meV_per_atom": 25, "magnetic_order": "none"}, "notes_on_the_results": {"notes": ["The free electrons' plasma energy is 3.72 eV (4.3 along b, 3.6 at 60° from c and 3.2 at 19° from a). The plasmon is given for light polarised in the direction in which the crystal conducts best. That polarisation's ε₁ first rises through zero at 0.97 eV, but with an ε₂ of 14 that is too damped to count as a plasmon. The lowest zero that is sharp, or has little loss, is the plasmon at 11.36 eV.", "Up to 8 eV, the mean ε₂ of the transitions between bands has a local peak of 27 at 2.3 eV. For light polarised in the direction in which the crystal conducts best, the ε₂ of the transitions between bands is already over 1 at 0.3 eV, the lowest energy that is looked at, so no onset is given. A clear window, in which it stays under 1 just above the plasmon, is looked for only where the plasmon lies under 5 eV.", "At 633 nm, depending on the polarisation, the reflectance runs from 49 to 55%, a contrast of 6 points.", "The absorption of a small sphere of it in water has no strong, clear peak between 0.5 and 5 eV, but rises to 113 μm² per μm³ by 5 eV. The sphere's plasmon needs ε₁ near −3.5 and a small ε₂.", "From 0.63 eV to 0.97 eV, ε₁ is negative for one polarisation and positive for another, and that is the widest of several such stretches. But to count as hyperbolic it has to be larger in size than ε₂ in both, and no such range is 0.05 eV wide. Within that stretch it comes nearest at 0.75 eV, where ε is −15 + 15i along b and 10 + 11i at 18° from a."]}, "run_times": {"this_property": ["r²SCAN single point with independent-particle optics (6 atoms, 384 k-points, 96-point k-mesh for the optics, 80 bands, k·p interpolation between the k-points): 85 s on 4 vCPUs (Intel Xeon)."]}}